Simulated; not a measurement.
{"formula": "HoCdRhO4", "space_group": "Imma", "property": "refractive index and optical absorption", "method": {"name": "r²SCAN by independent particles, moved to HSE06's gap, without excitons, local fields, phonons or spin–orbit coupling", "program": "our DFT code", "known_error": "In our test on pyrite, in which so large a shift was set by d levels, this method put the edge of absorption over 1 eV too high."}, "notes": ["The onsets share the error of HSE06's gap. In our tests on 13 compounds of Ru, Rh or Os without moments, to which it gave under 2.3 eV, HSE06's gap was always wider than the measured one, by 0.35 eV on average.", "Coordinates of k are in the reciprocal axes of the conventional cell.", "The remaining notes are on the crystal's structure and ground state.", "Ho is calculated as trivalent, with its 4f electrons held in the core, so their moment and levels are left out. Its PAW file is pslibrary's, regenerated with an added f projector that was set by agreement with VASP.", "The gap of an oxide of Zn, Cd, In or tetravalent Sn in r²SCAN is often half the real one."], "caution": "Some of these results are doubtful; see the notes after them.", "structure": {"cell": {"a": 6.459, "b": 6.713, "c": 8.672}, "sites": [["Ho", "4a", 0, 0, 0], ["Cd", "4e", 0, 0.25, 0.6199], ["Rh", "4c", 0.25, 0.25, 0.25], ["O", "8h", 0, 0.0497, 0.2579], ["O", "8i", 0.2223, 0.25, 0.011]], "relaxed_in": "r²SCAN", "starting_structure": "a calculated one from the Alexandria database"}, "values": {"refractive_index_at_long_wavelengths": 2.21, "electronic_permittivity": 4.87, "refractive_index_at_589_nm": 2.31, "refractive_index_at_589_nm_by_polarisation": {"along a": 2.37, "along b": 2.31, "along c": 2.25}, "birefringence_at_long_wavelengths": 0.093, "birefringence_at_589_nm": 0.115, "abbe_number": null, "onset_of_direct_absorption_at_1_per_μm_eV": 2.84, "onset_above_band_gap_eV": 0.96, "onset_of_direct_absorption_at_10_per_μm_eV": 3.3, "direct_absorption_at_589_nm_per_μm": 0.11, "efficiency_of_an_ideal_solar_cell_0.5_μm_thick_by_direct_absorption_percent": 6.1}, "ground_state": {"method": "r²SCAN", "program": "our DFT code", "energy_above_hull_meV_per_atom": 91, "magnetic_order_without_4f_moments": "none"}, "notes_on_the_results": {"notes": ["The shift to HSE06's gap, of 1.36 eV, is probably set by d or f levels. It would then be false for the other transitions, and this spectrum far from the real one.", "Every transition is moved up by 1.36 eV, which makes the least direct gap 1.88 eV, as in HSE06. That is also its band gap.", "The transition across r²SCAN's least direct gap, at the zone-boundary point k = (0, 0, 1), is forbidden or nearly so: its Kane energy 2|p|²/m is under 0.01 eV. The first transition at that point whose mean Kane energy is 1 eV or more lies 2.87 eV higher.", "Direct absorption that is under 1 per μm, but can still matter in a thick piece, begins at the least direct gap of 1.88 eV.", "Some polarisation reaches 1 per μm at 2.80 eV, and at 2.90 eV all of them do, a spread of 0.10 eV. By axis, it is first reached at 2.90 eV along a, 2.80 eV along b and 2.86 eV along c.", "Up to 9 eV, the mean ε₂, smoothed, has peaks of 2.0 at 3.5 eV, 2.2 at 4.6 eV, 6.2 at 6.3 eV and 6.7 at 7.3 eV.", "Light of 589 nm lies above the direct gap, so the index there is the real part of a complex one, which we haven't tested and which can change fast with the wavelength. The mean index rises by 0.0957 from 656 to 486 nm, for an Abbe number of 13.7, which doesn't count, since the crystal absorbs at or near those wavelengths.", "Sunlight (AM1.5G) offers 17.4 mA/cm² above the band gap of 1.88 eV, of which a film 500 nm thick on a mirror, with no reflection at its front, absorbs 4.3. With only the radiative loss of a perfect absorber with that gap, a film's efficiency would be 6.1%. That is as uncertain as the absorption near the edge.", "The shift exceeds the gap that it corrects, so the strength of the absorption near the edge is uncertain. The 4f electrons of Ho are held in the core, so every transition from or to them is missing, and the real crystal can absorb light below these onsets."]}, "run_times": {"this_property": ["Our DFT code, HSE06 single point with band energies (14 atoms, 75 k-points, bands at 2 k-points): 71 s on 16 vCPUs (Intel Xeon).", "Our DFT code, r²SCAN single point with independent-particle optics, 2 runs (14 atoms, 192 k-points): 17 s (1 k-point for the optics, 39 empty bands) and 11 min (62 empty bands) on 4 vCPUs (Intel Xeon).", "Together these used 64 vCPU-minutes."]}}